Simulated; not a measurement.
{"material": "amorphous Si₃₇In₁₂Te₅₁", "family": "infrared chalcogenide glasses", "design": {"base": "Te", "second": "Si", "second_percent": 37, "third": "In", "third_percent": 12, "fourth": null, "fourth_percent": 0}, "nominal_atomic_percent": {"In": 12.0, "Si": 37.0, "Te": 51.0}, "method": "A learned potential (a NEP) cooled 6 melts of about 100 atoms (starting temperature 1200 K) at 0.7 K/ps, under 0.3 GPa, and another, PET-MAD, annealed them. r²SCAN+rVV10 then relaxed each glass's atoms and volume at 0 K. The melts were cooled under a load, which was chosen to bring six trial glasses near their measured densities. So fast a quench leaves more disorder than a real glass has, and the composition may really crystallise or unmix. VASP then calculated the cells in r²SCAN+rVV10 at one k-point, without spin. A cell counts as relaxed if no force is over 0.15 eV/Å. A learned potential proposes how the ions follow a strain or a field, and directions in which it slides are pinned. That can leave one cell's modulus a fifth too high. The moduli are Voigt's averages, an upper bound. Neighbours are counted within 0.4 Å of the sum of their covalent radii but not across four-membered rings, and their means are over the atoms. The mean bond length averages each kind of bond's median. The formation energy is from the elements' crystals and molecules, whose runs had their own cutoff and k-meshes, with no correction. The electrons' responses are plain r²SCAN's. The spectrum is of independent electrons on a finer mesh, with the empty bands raised by HSE06's shift. Tauc's line is fitted where α is 100,000 to 400,000 per cm. The index is at 1550 nm, from that spectrum alone. The index leaves out the defects' absorption, below the Tauc gap or under 0.25 eV in r²SCAN. A nearly gapless cell's index can be a fifth from the others'.", "check_against_measurements": {"summary": "Against measurements on chalcogenide films and glasses, this method's mean error, and its root-mean-square error in a change, were: density 3% low and 4% (32 cases, and 1 with no value); Young's modulus 14% low and 20% (32 cases); index 7% high and 11% (18 cases); dielectric constant κ 4% high and 24% (8 cases, and 2 with no value); Tauc gap 22% low and 29% (27 cases). Over amorphous materials of all sorts, they were 1% high and 2% for 50 bond lengths, and 1% high and 13% for 53 coordination numbers. Between like materials the Tauc gap did no better than predicting no change. There were too few cases to judge dielectric constant κ. No formation energy or thermal conductivity was compared.", "properties": {"density": {"bar": "met", "least_change_taken_as_resolved": "10%"}, "Young's modulus": {"bar": "missed, with an error in a change of 20%, against a bar of 13% and 44% for predicting no change", "least_change_taken_as_resolved": "22%"}, "refractive index": {"bar": "missed, with an error in a change of 11%, against a bar of 3.5% and 22% for predicting no change", "least_change_taken_as_resolved": "13%"}, "mean bond length": {"bar": "missed, with an error in a change of 2.7% among films, against a bar of 2% and 22% for predicting no change", "least_change_taken_as_resolved": "4%"}, "mean coordination number": {"bar": "missed, with an error in a change of 13% (15% among films), against a bar of 10% and 69% for predicting no change", "least_change_taken_as_resolved": "17%"}}, "failed": {"Tauc gap, between like materials": "an error in a change of 29%, against a bar of 9% and 24% for predicting no change"}}, "remarks": ["Tauc's line is fitted to the cells' mean r²SCAN spectrum of independent electrons, raised by that much, where α is 100,000 to 400,000 cm⁻¹."], "density_g_per_cm3": {"mean": 4.584, "standard_error": 0.024, "cells": 6}, "youngs_modulus_gpa": {"mean": 27.984, "standard_error": 1.084, "cells": 6}, "refractive_index": {"mean": 3.349, "standard_error": 0.073, "cells": 4}, "static_dielectric_constant": {"mean": 15.074, "standard_error": 1.788, "cells": 4}, "tauc_gap_ev": {"mean": 1.017, "standard_error": 0.053, "cells": 4}, "mean_coordination": {"mean": 2.99, "standard_error": 0.011, "cells": 6}, "mean_bond_length_angstrom": {"mean": 2.583, "standard_error": 0.005, "cells": 6}, "formation_energy_ev_per_atom": {"mean": -0.041, "standard_error": 0.006, "cells": 6}, "reuss_lower_bound_on_youngs_modulus_gpa": 26.472, "neighbours": {"In": {"In": {"number": 0.167, "median_distance_angstrom": 3.001}, "Si": {"number": 0.097, "median_distance_angstrom": 2.648}, "Te": {"number": 2.958, "median_distance_angstrom": 2.878}}, "Si": {"In": {"number": 0.032, "median_distance_angstrom": 2.648}, "Si": {"number": 1.892, "median_distance_angstrom": 2.359}, "Te": {"number": 2.063, "median_distance_angstrom": 2.54}}, "Te": {"In": {"number": 0.696, "median_distance_angstrom": 2.878}, "Si": {"number": 1.497, "median_distance_angstrom": 2.54}}}, "spectrum": {"note": "Near and below the gap it includes the defect states that so fast a quench leaves.", "photon_energy_ev": [0.5, 1.0, 1.5, 2.0, 2.5, 3.0, 3.5, 4.0], "epsilon_2": [0.15, 2.577, 2.876, 5.51, 7.718, 9.571, 11.084, 11.904]}, "notes_on_the_results": {"remarks": ["HSE06's highest filled and lowest empty levels at Γ, which may be a defect's, lie 1.03, 0.67, 0.66, 0.79 eV apart in the cells. It puts the six levels on each side of the gap 0.33 eV further apart, on average, than r²SCAN does.", "The cells' own indices are 3.205, 3.542, 3.347, 3.291, and those cells' mean density is 4.593 g/cm³."]}, "run_times": ["melt and quench on a learned NEP in LAMMPS, and an anneal on PET-MAD-S 1.6, 6 runs (100 atoms): 876 to 1,242 s each on 4 vCPUs (AMD EPYC, Intel Xeon).", "r²SCAN+rVV10 relaxation in VASP, 6 runs (100 atoms): 596 to 2,124 s each on 16 vCPUs (AMD EPYC, Intel Xeon).", "r²SCAN response to a field in VASP, 4 runs (100 atoms): 1,727 to 4,227 s each on 16 vCPUs (AMD EPYC, Intel Xeon).", "r²SCAN+rVV10 force constants in VASP, 4 runs (100 atoms): 469 to 730 s each on 16 vCPUs (AMD EPYC, Intel Xeon).", "r²SCAN+rVV10 elastic constants in VASP, 6 runs (100 atoms): 779 to 1,637 s each on 16 vCPUs (AMD EPYC, Intel Xeon).", "HSE06 levels in VASP, 4 runs (100 atoms): 130 to 316 s each on 16 vCPUs (AMD EPYC, Intel Xeon).", "r²SCAN optical spectrum in VASP, 4 runs (100 atoms): 550 to 737 s each on 16 vCPUs (AMD EPYC, Intel Xeon)."]}